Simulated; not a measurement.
{"formula": "KV4O8", "space_group": "C2/m", "property": "relaxed structure and formation energy", "method": {"name": "r²SCAN+U (U = 1 eV on V)", "program": "dft", "known_error": "On oxides and halides with a U in our tests, it missed measured formation enthalpies by 0.03 eV per atom and volumes by 1% on average. Its competing phases and elements may have used any of our builds. Put on one zero, their energies agreed within 0.13 meV per atom in nine of ten, but about one magnetic run in fifty ended in another state."}, "notes": ["A learned potential took the relaxation's first steps, and DFT finished it. No distortion of lower symmetry was looked for, except any that an order of spins or orbitals brings, so the crystal may be unstable against one.", "The hull is built from a list of measured and predicted phases of these elements, in the same method. Most of those were relaxed by a learned potential and then loosely by DFT, which in a few left the potential's cell as it was.", "The energies of the metals with a U, and of O₂, F₂ and Cl₂, each have a shift that is fitted to measured formation enthalpies.", "A label such as K1 counts that element's sites, in the structure's order.", "The formation energy is relative to bcc K, V's fitted energy and O₂'s fitted energy.", "In our tests on oxides, the gap in r²SCAN with a U missed measured ones by 0.5 eV on average, and was about as often too wide as too narrow.", "r²SCAN+U can choose the wrong magnetic order, or give one to a crystal that really has none.", "With a U, an order of the d orbitals can distort a crystal far more than it really does."], "caution": "Some of these results are doubtful; see the notes after them.", "values": {"formation_energy_eV_per_atom": -2.488, "energy_above_hull_meV_per_atom": 2, "band_gap_eV": 0.31, "gap_is_direct": false, "least_direct_gap_eV": 0.47, "density_g_per_cm3": 4.22, "volume_Å3_per_atom": 11.21, "magnetic_order": "ferromagnetic", "kind_of_order_is_decided_in_this_method": true, "net_moment_μB_per_formula_unit": 5.0, "dimensions_of_bonding": 3, "is_polar": false, "nearest_neighbours_Å": {"V–O": 1.83, "K–O": 2.91}, "neighbours": {"K1": "10 O (4 at 2.91, 4 at 2.96 and 2 at 3.13 Å) and 2 K at 3.03 Å [2 more O at 3.41 Å]", "K2": "12 O at 2.91 to 3.32 Å and 2 K at 3.03 Å", "V1": "6 O at 1.93 to 2.06 Å [VO₆ octahedron, angles 80 to 101°]", "V2, V3 and V4": "6 O at 1.83 to 2.06 Å [VO₆ octahedron, uneven bonds, angles 80 to 104°]", "O1, O4 and O6": "3 V at 1.84 to 2.06 Å and 2 K at 2.91 to 2.96 Å", "O2": "3 V (1 at 1.86 and 2 at 1.98 Å)", "O3, O5 and O7": "3 V at 1.83 to 1.97 Å and 1 K at 3.13 to 3.32 Å", "O8": "3 V (1 at 1.83 and 2 at 2.06 Å) and 2 K at 2.91 Å"}, "shortest_distances_of_other_pairs_Å": {"V–V": 2.94, "K–V": 3.62}, "lowest_mixture_of_other_formulas": [{"formula": "V3O5", "space_group": "P-1", "share_of_atoms": 0.547, "formation_energy_eV_per_atom": -2.519, "structure_is_from": "the Materials Project"}, {"formula": "K2V3O8", "space_group": "P4bm", "share_of_atoms": 0.333, "formation_energy_eV_per_atom": -2.456, "structure_is_from": "the Materials Project"}, {"formula": "K3V3O8", "space_group": "P-3m1", "share_of_atoms": 0.12, "formation_energy_eV_per_atom": -2.451, "structure_is_from": "the Materials Project"}], "energy_above_that_mixture_meV_per_atom": 2}, "measured": ["Measured on KV4O8 (I4/m): volume 11.13 Å³/atom (diffraction)."], "structure": {"cell": {"a": 13.9, "b": 3.031, "c": 13.841, "beta": 91.01}, "sites": [["K", "2a", 0, 0, 0], ["K", "2d", 0, 0.5, 0.5], ["V", "4i", 0.0867, 0, 0.2485], ["V", "4i", 0.2545, 0, 0.908], ["V", "4i", 0.2559, 0, 0.5919], ["V", "4i", 0.4055, 0, 0.2539], ["O", "4i", 0.0297, 0, 0.6777], ["O", "4i", 0.1571, 0, 0.814], ["O", "4i", 0.1773, 0, 0.1423], ["O", "4i", 0.1784, 0, 0.4774], ["O", "4i", 0.3134, 0, 0.3526], ["O", "4i", 0.3194, 0, 0.0251], ["O", "4i", 0.3509, 0, 0.6851], ["O", "4i", 0.4875, 0, 0.8211]], "relaxed_in": "r²SCAN+U (U = 1 eV on V)", "before_relaxation": {"source": "a calculated one from the Materials Project", "space_group": "I4/m", "cell": {"a": 10.234, "c": 2.921}, "sites": [["K", "2a", 0, 0, 0], ["V", "8h", 0.1488, 0.3322, 0], ["O", "8h", 0.0398, 0.6652, 0], ["O", "8h", 0.2997, 0.6548, 0]]}}, "notes_on_the_results": {"notes": ["The crystal's relaxation began in space group I4/m with 13 atoms in the primitive cell, and didn't keep that symmetry.", "Through its 6 O, each V shares edges with 4 V, and corners with 4 V (V–O–V 127 to 130°). That count leaves out K.", "Another structure of this formula, one from the Materials Project in space group I4/m, lies 20 meV per atom above the crystal.", "Occupations of the d shells' natural orbitals, out of 1 for each spin, with U = 1 eV on V: V3, majority 0.97, 0.38, 0.37, 0.28, 0.20 and minority 0.30, 0.27, 0.15 × 2, 0.09; V2, majority 0.98, 0.38, 0.30, 0.25, 0.23 and minority 0.31, 0.27, 0.18, 0.16, 0.09; V1, majority 0.95, 0.86, 0.30, 0.24, 0.17 and minority 0.24, 0.22, 0.11, 0.09, 0.07; V4, majority 0.98, 0.38, 0.30, 0.25, 0.22 and minority 0.32, 0.27, 0.17, 0.16, 0.09.", "The electrons with a U may settle in several states, and this is the lowest that a search found in this cell. The orbitals with a U have less symmetry than the starting structure, and the atoms were free to follow.", "The band gap is indirect, from a point near k = (1, 0.3, −0.5) to the zone-boundary point k = (1, 0, 0). Both edges of the gap belong to the majority spin. The least direct gap within one spin lies at a point near k = (1, 0.33, −0.5). Here k is in the reciprocal axes of the conventional cell."]}, "run_times": {"relaxation_and_ground_state": ["r²SCAN+U single point (13 atoms, 81 k-points, spin-polarised): 21 s on 4 vCPUs (AMD EPYC).", "r²SCAN+U search for the lowest filling of the orbitals, 2 runs (13 atoms, 24 k-points, spin-polarised, light settings): 51 s to 2.1 min each on 4 vCPUs (AMD EPYC).", "r²SCAN+U search for the lowest filling of the orbitals (52 atoms, 12 k-points, spin-polarised, light settings): 33 s on 16 vCPUs (AMD EPYC).", "r²SCAN+U single point, 4 runs (13 atoms): from 14 s (192 k-points, light settings) to 20 s (81 k-points, spin-polarised) on 4 vCPUs (AMD EPYC), summing to 67 s.", "r²SCAN+U single point, 37 runs (spin-polarised): from 10 s (13 atoms, 192 k-points, light settings) to 70 s (52 atoms, 48 k-points, light settings) on 16 vCPUs (AMD EPYC), summing to 14 min.", "r²SCAN+U relaxation, 14 runs (spin-polarised): from 27 s (13 atoms, 300 k-points, 6 steps) to 5.7 min (52 atoms, 80 k-points, 15 steps) on 16 vCPUs (AMD EPYC), summing to 27 min.", "r²SCAN+U single point with band energies, 3 runs (26 atoms, 144 k-points, spin-polarised): from 20 s (bands at 15 k-points) to 38 s (bands at 116 k-points) on 16 vCPUs (AMD EPYC), summing to 94 s.", "Together these used 12 vCPU-hours."]}}